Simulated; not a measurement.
{"formula": "ScTi5Ir6", "space_group": "Immm", "property": "orbital make-up of the electronic states", "method": {"name": "r²SCAN, with Löwdin's projections of the states", "program": "our DFT code", "known_error": "In our tests on 61 crystals, our DFT code and VASP agreed within 0.05 eV on a centre and 1 point on a share nine times in ten, but another choice of orbitals often changes a share by 10 to 60% of itself, and typically moves a centre by 0.1 eV, or by 0.3 for an early metal's d and 0.7 for a metal's p."}, "notes": ["Our DFT code projects the states on free atoms' orbitals, made orthogonal by Löwdin's method, and our own script averages over energy, so counts and shares are approximate.", "A shell's centre is the mean energy of the middle 80% of its filled states, over all its element's atoms, and its marks are the means around their 10% and 90% points. Its count includes its share of the bonds, so a formally empty shell has one too.", "Energies are from the Fermi level, and states are counted down to −12 eV, or −17 for Sc 3d and Ti 3d. A shell may have gaps between its marks, so its centre is a mean and needn't be a level. Weight in a distant band can pull a mark far out, and the centre too.", "Densities of states are of both spins, and are converged to about 5%, except beside narrow peaks and in dips. Those at the Fermi level are averaged over about 0.1 eV, so beside a steep edge they take in its tail.", "The rest of the states lies in shells that aren't named, such as most elements' outer s, or in no orbital, as between the atoms. Most metals' empty p shells aren't projected on, so their neighbours' counts and shares take in part of that weight.", "The d shell of Sc is wide enough to take in part of the neighbours' states, so its weight in the filled states and at the Fermi level can be too high.", "These states are calculated without spin–orbit coupling, which would split Ir 5d."], "structure": {"cell": {"a": 4.228, "b": 6.918, "c": 12.44}, "sites": [["Sc", "2a", 0, 0, 0], ["Ti", "2d", 0.5, 0, 0.5], ["Ti", "4i", 0, 0, 0.321], ["Ti", "4j", 0.5, 0, 0.1554], ["Ir", "4h", 0, 0.2215, 0.5], ["Ir", "8l", 0, 0.2687, 0.1691]], "relaxed_in": "r²SCAN", "starting_structure": "a calculated one from the Alexandria database"}, "values": {"filled_shells": {"Sc 3d": {"electrons_per_atom": 2.0, "centre_eV": -2.68, "lower_mark_eV": -5.3, "upper_mark_eV": -0.2}, "Ti 3d": {"electrons_per_atom": 2.8, "centre_eV": -2.88, "lower_mark_eV": -5.3, "upper_mark_eV": -0.4}, "Ir 5d": {"electrons_per_atom": 8.0, "centre_eV": -3.53, "lower_mark_eV": -5.2, "upper_mark_eV": -1.7}}, "states_at_the_fermi_level_per_eV_per_atom": 0.86, "mean_states_per_eV_per_atom_in_ranges_from_the_fermi_level": {"−1.5 to 0 eV": 0.52, "−0.3 to 0 eV": 0.72, "0 to 0.3 eV": 0.68, "0 to 1.5 eV": 1.13}, "shares_at_the_fermi_level_percent": {"Ti 3d": 58, "Ir 5d": 18, "Sc 3d": 9, "the rest": 15}, "states_at_the_fermi_level_per_eV_per_atom_of_its_element": {"Sc 3d": 0.9, "Ti 3d": 1.2, "Ir 5d": 0.32}}, "ground_state": {"method": "r²SCAN", "program": "our DFT code", "energy_above_hull_meV_per_atom": 29, "magnetic_order": "none"}, "notes_on_the_results": {"notes": ["Within 1.5 eV of the Fermi level the density of states, per eV and atom and averaged over about 0.1 eV, is highest (1.85) at +1.15 eV. Within 1.5 eV of the Fermi level it is lowest (0.37) at −0.55 eV."]}, "run_times": {"this_property": ["Our DFT code, r²SCAN single point with density of states (12 atoms, 9×9×9 k-mesh, 16×16×16 k-mesh for the density of states): 71 s on 16 vCPUs (AMD EPYC)."]}}